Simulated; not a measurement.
{"kind": "the pinning of a ferroelectric domain wall by a point defect", "material": "Hf₀.₅Zr₀.₅O₂ (ordered, in planes that alternate along c)", "phase": "the polar orthorhombic phase (Pca2₁), with its long axis a, its polar and spacer layers of oxygen stacked along b, and its polar axis c. Its non-polar parent is taken as the cubic fluorite", "condition": "a bulk crystal strained across its polar axis, by +1% in both directions, with c relaxed, as in a film", "wall": "180° wall on (010), with the tetragonal pattern reversed and the polar layers in register, which is locally Pbca", "domains": "B is A under the operation (a,b,−c) about a cation's site of the cubic fluorite. The tetragonal pattern is the oxygen columns' alternating shift along a.", "route": "As the wall moves, the threefold oxygens pass through the cations' plane, into the next tetrahedron along c. A layer that is half switched shears towards the monoclinic phase, and isn't counted as a form of this wall.", "defect": "a vacancy of O, with a charge of +2", "site": "at (0.25, 0.75, 0.25) of the non-polar parent's cell. The oxygen's site has 3 cation neighbours in A and 3 in B", "method": "Plane-wave PAW DFT at 0 K, with no applied field and no zero-point energy, in our DFT code, whose builds are named with the runs below. The main method is r²SCAN+rVV10, on whose forces the structures were relaxed. The periodic cell has 168 sites and two walls, and is 36 Å long. Its vectors are held at the clean cell's, midway through a step. The defect repeats every 7.3 Å along the wall, one to 53 Å², and every energy is for that area. A uniform background balances its charge, with no correction. Its images make a charged sheet, whose field can attract a wall that is more polarisable than a domain. One wall was put at 4 places, 5.1 Å apart. At each, the defect began on its own site, wherever the switching had carried that, and its diffusion wasn't searched. Deep in a domain the defect lies 12.7 Å or more from either wall. Each time DFT relaxed it, the learned potential PET-MAD then relaxed 11 shaken copies, and DFT tried the lowest other forms that it found, and those from the wall's other places, if any. PET-MAD also relaxed up to 22 starts each time with one nearby oxygen moved by about 1 Å. DFT tried up to three low forms from those, and any like forms from the other places, short of a hop, which lowered none of the structures. Switching carries the defect along, and a wall that leaves it behind wasn't calculated. A wall's stated distance leaves out any slide or lean of under a fifth of a step. At its lowest place, the host's moves and any empty site count from a clean cell whose wall lies only about there, which can shift them by 0.1 Å or more. A climbing elastic band joins each place to the next. It began on the clean wall's path, and on another too where PET-MAD found a lower one from other orders of the moving rows. The values in r²SCAN, PBEsol, LDA and HSE06 are single points on the main method's structures, stretched to each one's own lattice, which tend to agree better than separate relaxations would. Our DFT code's energies are on a shifted 2×2×1 k-mesh, at a cutoff of 540 eV (510 in HSE06). Its search for lower electronic states was on for each of those points, which were closed shells, without spin.", "numerical_checks": "For 55 cases in AlN, GaN and ZnO, a cell of 1.5 or 2 times the area, with longer columns, changed 54 bindings by 0.012 eV on average (7% of their mean size, and 0.15 eV at most, though some under 0.04 eV rose by half or more), and one by 0.22 eV, or 46% (GaN's N vacancy with a charge of +3, which took another form in the wider cell). But the barrier through the defect, less the clean wall's, fell in 46 of the 47 that have one, on average by about 100% of its mean size, and in nine enough to change its sign. For three defects in PbTiO₃, at 2.25 times the area, those two changes were 27% and 87%. For six at HfO₂'s Pbca wall, at twice the area, they were 7% and 104%, and for a charged vacancy the second changed sign. At another of HfO₂'s (010) walls three bindings fell by 8 to 38%, most for a charged vacancy that had held the wall partway through a step. So barriers, and such bindings, hold only for the cell that is named. Other walls of fluorites, and the niobates, hadn't been compared so. In 16 cases VASP's bindings on the same structures differed by 4% on average. Three times as many shaken copies changed none of 15 defects in AlN, HfO₂ and PbTiO₃ by over 1 meV, but shakes can miss a lower form altogether. Only fluorites can have had such starts, and the method says if they did. ", "series": ["The 180° wall on (010), with the tetragonal pattern reversed and the polar layers in register, which is locally Pbca, moving so that the threefold oxygens pass through the cations' plane, into the next tetrahedron along c, in Hf₀.₅Zr₀.₅O₂ (ordered, in planes that alternate along c), a bulk crystal strained across its polar axis, by +1% in both directions, with c relaxed, as in a film, with a defect at (0.25, 0.75, 0.25) of the non-polar parent's cell, in a supercell of 168 sites, changing the defect", "The 180° wall on (010), with the tetragonal pattern reversed and the polar layers in register, which is locally Pbca, moving so that the threefold oxygens pass through the cations' plane, into the next tetrahedron along c, in Hf₀.₅Zr₀.₅O₂ (ordered, in planes that alternate along c), with a vacancy of O, with a charge of +2, at (0.25, 0.75, 0.25) of the non-polar parent's cell, changing the biaxial strain"], "lab_check": "No measured wall energy, barrier or binding energy was found for HfO₂ or ZrO₂, so these values are unchecked. Of the first twelve 180° walls calculated in Hf₀.₅Zr₀.₅O₂, the main method's lowest is the one that is locally Pbca, which is the one that has been imaged (PMC8814215). That is a weak test, since earlier calculations agree. A preprint's line scans find more La at two of HfO₂'s walls than in the domains (arXiv:2603.15041), and our mark, set beforehand, was that La paired with a vacancy binds by over 0.05 eV at more than half of the walls. It does so at four of the six that were calculated, one of them by only 0.07 eV, and the other two give no binding, since the vacancy hops. That too is weak, as it tests only a sign, and our rule for telling a hop was settled after those runs.", "frame": "The wall lies in the xy plane, with the domain A above it and B below, and a step moves it upwards, so that B grows. From the non-polar parent, A's cations are shifted against its anions towards +x, and B's towards −x, and at a 90° wall both towards +z as well. A row is a line of atoms along x.", "meanings": "The binding energy is how far the lowest of the wall's places lies below the defect deep in the domain that it prefers. It's about zero or negative for a defect that repels the wall. It's counted from the named site, and another may be far lower even in a domain. The highest climb is the largest rise from any place to a later one as the wall passes, where steps beyond those calculated are taken to have the clean barrier.", "binding_energy_eV": {"r²SCAN+rVV10": -0.001, "r²SCAN": 0.0, "PBEsol": -0.001, "LDA": -0.001, "HSE06": -0.001}, "energy_deep_in_B_less_that_deep_in_A_eV": {"r²SCAN+rVV10": 0.0, "r²SCAN": 0.0, "PBEsol": 0.0, "LDA": 0.0, "HSE06": 0.0}, "clean_wall's_barrier_eV": {"r²SCAN+rVV10": 0.78, "r²SCAN": 0.82, "PBEsol": 0.762, "LDA": 0.783, "HSE06": 0.897}, "barrier_of_the_step_through_the_defect_upwards_and_downwards_eV": {"r²SCAN+rVV10": [1.064, 0.943], "r²SCAN": [1.067, 0.949], "PBEsol": [1.009, 0.895], "LDA": [1.083, 0.955], "HSE06": [1.105, 1.008]}, "highest_climb_to_pass_the_defect_upwards_and_downwards_eV": {"r²SCAN+rVV10": [1.111, 1.111], "r²SCAN": [1.148, 1.149], "PBEsol": [1.044, 1.044], "LDA": [1.113, 1.112], "HSE06": [1.225, 1.225]}, "agreement": "Every method puts the defect's binding energy to the wall within 0.02 of zero. The methods agree on the sign of the barrier of the step through the defect, as the mean of its two directions, less the clean wall's, and span 32% of the largest value. The methods agree on the sign of the highest climb to pass the defect, in the harder direction, less the clean wall's barrier, and span 15% of the largest value.", "as_the_wall_passes": {"states": ["defect deep in A", "wall 7.6 Å below the defect", "top of band 1", "wall 2.6 Å below the defect", "top of band 2", "wall 2.5 Å above the defect", "top of band 3", "wall 7.6 Å above the defect", "defect deep in B"], "energies_eV": {"r²SCAN+rVV10": [0.0, 0.001, 0.891, 0.048, 1.111, 0.168, 1.093, 0.038, 0.0], "r²SCAN": [0.0, 0.0, 0.936, 0.046, 1.113, 0.164, 1.148, 0.041, 0.0], "PBEsol": [0.0, 0.001, 0.863, 0.035, 1.044, 0.149, 1.041, 0.033, 0.0], "LDA": [0.0, 0.001, 0.878, 0.029, 1.113, 0.157, 1.04, 0.029, 0.0], "HSE06": [0.0, 0.001, 1.014, 0.054, 1.159, 0.151, 1.225, 0.043, 0.0]}}, "in_r²SCAN+rVV10": {"clean_wall_energy_mJ_per_m2": -9, "single_domain": {"lattice_Å": {"a": 5.303, "b": 5.089, "c": 5.032}, "tensile_stress_GPa": {"a": 4.4, "b": 4.6, "c": 0.0}, "change_of_polarisation_as_the_wall_passes_by_Berry_phases_µC_per_cm2": 136.8}, "deep_in_A": {"a vacancy of O": {"distances_of_the_nearest_counter_ions_from_the_empty_site_Å": [2.31, 2.31, 2.41, 3.2]}, "furthest_move_of_a_host_atom": "O, by 0.39 Å"}, "deep_in_B": {"a vacancy of O": {"distances_of_the_nearest_counter_ions_from_the_empty_site_Å": [2.31, 2.31, 2.41, 3.2]}, "furthest_move_of_a_host_atom": "O, by 0.39 Å"}, "at_the_lowest_of_the_wall's_places": {"a vacancy of O": {"distances_of_the_nearest_counter_ions_from_the_empty_site_Å": [2.31, 2.31, 2.4, 3.21]}, "furthest_move_of_a_host_atom": "O, by 0.39 Å"}}, "from_the_last_filled_level_to_the_first_empty_one_on_the_k-mesh_deep_in_A_deep_in_B_and_at_the_lowest_place_eV": {"about": "The charged sheet bends the bands across this cell, which can narrow these by 1 eV or more, and in a squat cell its images can widen them. So they're neither the crystal's gap nor a lone defect's level.", "r²SCAN+rVV10": [3.33, 3.34, 3.34], "HSE06": [4.34, 4.34, 4.34], "with_the_walls_and_no_defect": {"r²SCAN+rVV10": 4.58, "HSE06": 5.7}}, "structure_in_r²SCAN+rVV10": {"about": "The atoms within 3.9 Å of the defect at the lowest of the wall's places, in Å from it.", "atoms": ["O 0.562 -0.806 2.012", "Hf -0.807 1.011 -1.914", "Zr 1.939 0.596 1.113", "Hf -0.798 -1.994 1.076", "O 0.135 2.379 -0.572", "O -2.233 -1.096 -0.111", "O 0.476 -0.607 -2.532", "O 0.115 -2.629 -0.604", "O 0.493 1.812 2.031", "O 2.568 -1.133 -0.033", "O -2.422 1.499 -0.672", "O -1.951 -0.533 2.372", "O 2.694 1.525 -0.549", "Zr 1.810 -2.034 -1.704", "Zr -3.209 0.535 1.006", "O -2.028 -0.426 -2.764", "O -2.018 2.176 2.013", "Hf -0.778 0.867 3.433", "Hf -0.713 3.471 1.006", "O 0.548 2.038 -3.113"]}, "run_times": ["r²SCAN+rVV10 relaxation of the unit cell in our DFT code, with starts or steps proposed by the learned potential PET-MAD, and its Berry phases, 2 runs (12 atoms): 55 to 118 s each on 8 vCPUs (AMD EPYC).", "r²SCAN+rVV10 relaxations and elastic bands of a clean wall in our DFT code, with starts or steps proposed by the learned potential PET-MAD and a rough term for long-range fields (84 atoms): 1,960 s on 16 vCPUs (AMD EPYC).", "r²SCAN+rVV10 single points in our DFT code, with a search for lower electronic states, 3 runs (84 to 168 atoms): 310 to 1,343 s each on 16 vCPUs (AMD EPYC, Intel Xeon).", "r²SCAN+rVV10 relaxations and elastic bands of the clean wall in the defect's cell, in our DFT code, with starts or steps proposed by the learned potential PET-MAD (168 atoms): 2,421 s on 16 vCPUs (AMD EPYC).", "r²SCAN+rVV10 relaxations of the defect with the wall at one place, in our DFT code, with starts or steps proposed by the learned potential PET-MAD, 6 runs (167 atoms): 260 to 574 s each on 16 vCPUs (AMD EPYC, Intel Xeon).", "r²SCAN+rVV10 relaxations in our DFT code, where the defect's forms at the wall's places differed, from each other's: 5 s on 16 vCPUs (AMD EPYC).", "a search by the learned potential PET-MAD for forms of the defect with one anion moved far, and r²SCAN+rVV10 relaxations in our DFT code of any low ones, 6 runs: 217 to 325 s each on 16 vCPUs (AMD EPYC, Intel Xeon).", "r²SCAN+rVV10 elastic bands of one step of the wall, in our DFT code, with starts or steps proposed by the learned potential PET-MAD, 3 runs (167 atoms): 1,524 to 2,743 s each on 16 vCPUs (Intel Xeon).", "r²SCAN relaxation of the unit cell in our DFT code, with starts or steps proposed by the learned potential PET-MAD, and its Berry phases, 2 runs (12 atoms): 61 to 97 s each on 8 vCPUs (AMD EPYC).", "r²SCAN single points in our DFT code, with a search for lower electronic states, 2 runs (167 to 168 atoms): 679 to 1,545 s each on 16 vCPUs (Intel Xeon).", "PBEsol relaxation of the unit cell in our DFT code, with starts or steps proposed by the learned potential PET-MAD, and its Berry phases, 2 runs (12 atoms): 62 to 91 s each on 8 vCPUs (AMD EPYC).", "PBEsol single points in our DFT code, with a search for lower electronic states, 2 runs (167 to 168 atoms): 178 to 488 s each on 16 vCPUs (AMD EPYC, Intel Xeon).", "LDA relaxation of the unit cell in our DFT code, with starts or steps proposed by the learned potential PET-MAD, and its Berry phases, 2 runs (12 atoms): 55 to 94 s each on 8 vCPUs (AMD EPYC).", "LDA single points in our DFT code, with a search for lower electronic states, 2 runs (167 to 168 atoms): 146 to 492 s each on 16 vCPUs (AMD EPYC, Intel Xeon).", "HSE06 relaxation of the unit cell in our DFT code, with starts or steps proposed by the learned potential PET-MAD, 2 runs (12 atoms): 60 to 105 s each on 8 vCPUs (AMD EPYC).", "HSE06 single points in our DFT code, with a search for lower electronic states (168 atoms): 97 s on one H100.", "HSE06 single points in our DFT code, with a search for lower electronic states (167 atoms): 12,417 s on 16 vCPUs (Intel Xeon)."]}